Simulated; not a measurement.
{"formula": "K5AgO2S", "space_group": "P4/mmm", "property": "point defect", "of": {"defect": "K vacancy", "site": ["K", "1a", 0, 0, 0]}, "method": {"name": "r²SCAN+rVV10 supercell at one k-point, searched from several starting structures in PBEsol, corrected for its size, and set against HSE06's band edges", "program": "VASP 6.6.1, with our DFT code for the band edges and the permittivity, and pydefect 0.10.1 for the correction", "known_error": "This sort of defect wasn't checked systematically, but donors' levels deeper than 0.1 eV were 0.4 eV from measured ones on average, and anion vacancies' 0.6 eV, and localised holes were up to 0.8 eV too deep; formation energies were 0.5 eV off for Schottky and Frenkel pairs, nearly all in halides, and a like calculation of neutral oxygen vacancies was 0.8 eV off."}, "notes": ["The remaining notes are on the crystal's structure and ground state.", "r²SCAN+rVV10 puts Cu's and Ag's filled d levels too high, so such a compound's gap is typically 0.6 to 1.1 eV too narrow, and can close."], "caution": "Some of these results are doubtful; see the notes after them.", "values": {"host_band_gap_eV": 2.93, "stable_charges": [0, -1], "further_charges_may_be_stable": true, "transition_levels": [{"charges": "0/-1", "above_valence_band_eV": 1.03, "below_conduction_band_eV": 1.9, "kind": "hole localised at the defect"}], "formation_energy_with_fermi_level_at_valence_band_top_eV": {"0": 1.39, "-1": 2.42}, "formation_energy_with_fermi_level_in_mid_gap_eV": 0.95, "growth_for_these_energies": {"favours_the_defect": "most", "chemical_potentials_from_elements_at_0_K_eV": {"K": -0.46}, "in_equilibrium_with": ["the phases into which the crystal would decompose, in its place", "solid K₂O from the Materials Project", "solid K₂S from the Materials Project", "solid K₂SO₄ from the Materials Project"]}, "unpaired_electrons": {"0": 1, "-1": 0}, "capture_of_a_carrier": {"charge_before": 0, "captures": "electron", "zero_phonon_line_eV": 1.9, "relaxation_energy_eV": 0.63, "mean_phonon_energy_meV": 59, "huang_rhys_factor": 10.7, "classical_barrier_to_nonradiative_capture_eV": 0.64, "emission_peak_if_radiative_eV": 1.27, "emission_width_at_300_K_eV": 0.5}}, "structure": {"cell": {"a": 5.166, "c": 9.114}, "sites": [["K", "1a", 0, 0, 0], ["K", "4i", 0, 0.5, 0.2394], ["Ag", "1b", 0, 0, 0.5], ["O", "2g", 0, 0, 0.2803], ["S", "1c", 0.5, 0.5, 0]], "relaxed_in": "r²SCAN+rVV10", "starting_structure": "a calculated one from the Open Quantum Materials Database"}, "ground_state": {"method": "r²SCAN+rVV10", "program": "our DFT code", "energy_above_hull_meV_per_atom": 33, "magnetic_order": "none"}, "notes_on_the_results": {"notes": ["Charges from +1 to −1 were calculated, in a supercell of 54 atoms whose images lie 11.6 Å apart. There, at one mean-value k-point, away from Γ, VASP relaxed ten defect structures with PBEsol, and then, with r²SCAN+rVV10, the best at each charge that the defect held. A relaxation stops, often at its first step in the second functional, once it is predicted to gain under 4 meV more in the first or 8 meV in the second, and that gain is counted. One that runs out of steps may have up to 50 meV left. The size correction (after Kumagai and Oba) uses a static permittivity of 7.2 to 8.4 by axis. Of two sites it is on the one that is lowest at a charge of −1, by 0.41 eV in PBEsol. Its other charges were started only there, and on another site its levels may differ.", "Aligned by the mean electrostatic potential, HSE06's valence-band top lies 0.70 eV below r²SCAN+rVV10's, and its conduction-band bottom 0.47 eV above r²SCAN+rVV10's, whose gap is 1.76 eV with the supercell's settings. Unless it is said below, a deep level stays put while those edges move, so its depth changes by that edge's shift.", "At the level (0/−1) the hole is localised on and around one O (one with 1 Ag and 4 K neighbours). Its energy is taken from the orbital that it empties, in the distorted cell with that orbital filled, since r²SCAN would spread it out, and moves with the valence-band top from r²SCAN to HSE06. It isn't known whether the defect can turn positive, since no starting structure put a second hole into the first one's distortion.", "At a charge of −1, its 2 nearest O (at first 2.55 Å away) move by under 0.05 Å on average. At a charge of 0 the defect has the localised hole. 31% of its orbital is on one O, with 31% on one Ag and 25% on another O nearby. The first O's bond to Ag, of 1.98 Å, shortens by 0.07 Å, and its 4 bonds to K, of 2.58 Å, lengthen by between 0.05 and 0.09 Å.", "These energies put the crystal 33 meV per atom above its competing phases of other formulas, so it is taken as level with them, which narrows the chemical potentials' range or fixes them.", "At a charge of 0 the defect can capture an electron from the conduction-band bottom, which frees 1.90 eV. The atoms then move, by 2.4 amu^½ Å in mass-weighted distance, and give 0.63 eV to phonons, so the emission peaks at 1.27 eV. Of that relaxation, 0.36 eV is the correction for the cell's size, mostly for the ions' polarisation beyond it. The motion and its forces are only those within the cell. By the forces that set off that motion, the phonons' mean energy is 59 meV, and so the Huang–Rhys factor is 11. That makes the band 0.46 eV wide at half its height in the cold, and 0.50 eV at 300 K. The two states' parabolas cross 0.64 eV up, which is the classical barrier to capture without light. Any error in HSE06's gap passes into these energies. Stiff modes rule the phonons' mean energy, so the Huang–Rhys factor is a lower bound. In our tests in GaN, this method's emission peaks were 0.15 to 0.9 eV too low.", "By this method a hole also traps itself in the perfect crystal, by 0.43 eV, so no more than the rest of its depth binds it to the defect.", "O₂ is taken as no richer than at 1000 K and 1 bar, and all else is at 0 K. With the Fermi level less than 0.52 eV below the conduction-band bottom its energy is below zero, so it would form until it had pushed the Fermi level back.", "HSE06 often makes so wide a gap too narrow, by a few tenths of an eV or, in the widest, by over 2 eV, so levels may lie further from one edge or both than is given, and one just inside the true gap may be missed. The edges' error also passes into the formation energies of charged states, and of those with a shallow or localised carrier."]}, "run_times": {"this_property": ["Our DFT code, r²SCAN single point, 2 runs (9 atoms): 5 s (75 k-points) and 7 s (150 k-points) on 4 vCPUs.", "Our DFT code, r²SCAN single point with band energies, 3 runs (9 atoms): from 5 s (75 k-points, bands at 22 k-points) to 15 s (75 k-points, bands at 45 k-points) on 4 vCPUs (Intel Xeon), summing to 34 s.", "Our DFT code, HSE06 single point with band energies (9 atoms, 75 k-points, bands at 3 k-points): 51 s on 16 vCPUs (Intel Xeon).", "Our DFT code, r²SCAN DFPT Γ-point phonons, permittivity and Born charges with their ground state (9 atoms, 64 k-points, further k-points of its own for the field's response): 59 s on 4 vCPUs (Intel Xeon Platinum 8488C).", "pydefect, finite-size charge corrections, 12 runs: 2 to 4 s each on 4 vCPUs (AMD EPYC), summing to 39 s.", "Its runs, timed or not, include those on the perfect crystal, and any on an element, but not those behind its hull of competing phases."]}}